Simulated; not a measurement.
{"formula": "W3Mo4Cr", "space_group": "P4/mmm", "property": "optical response and colour of a metal", "method": {"name": "r²SCAN", "program": "dft", "known_error": "In our tests on 21 metals, its reflectance near 633 nm missed the measured one by 4 percentage points in the median, but by 19 to 28 in copper, TiN and AuAl₂, and in an earlier test by 38 in VN."}, "notes": ["The spectrum is that of independent particles, without local fields or spin–orbit coupling. The free electrons' damping isn't calculated, but taken as 0.1 eV. The transitions between bands are smeared by 0.1 eV, and their lifetimes, which would smooth peaks and dips, are left out.", "A reflectance is a flat surface's at normal incidence, and the colour is that of its mirror reflection in daylight. They and ε are means over polarisations. The film is free-standing and has that mean ε, and the sunlight is AM1.5G. The sphere is far smaller than the wavelength, and a value for a range is a mean over photon energy.", "These are the figures of the magnetic order that is given, and can change much with that order. The plasma energy and colour can be far off if the moments are false.", "The lowest plasmon is taken as the first energy at which ε₁ rises through zero with an ε₂ under 2, or under 5 if that zero is sharp. The strongest peak of energy loss can lie far higher. Over 8 eV ε₁ often grazes zero, so the plasmon can be many eV wide, and another zero could have counted. Its energy hasn't been tested against measurement.", "The remaining notes are on the crystal's structure and ground state.", "r²SCAN puts the magnetic metals Cr, Fe and Co too low in energy beside many of their compounds, so one that has been made can seem unstable, most of all where that element is among its competing phases.", "r²SCAN can give a metal moments that are too large, or that the real one lacks, and can choose the wrong order."], "caution": "The crystal's structure or ground state is in some doubt; see the notes after the results.", "values": {"unscreened_plasma_energy_of_free_electrons_eV": 6.36, "least_unscreened_plasma_energy_over_polarisations_eV": 5.95, "polarisation_of_plasmon_and_onset": "none, as they are those of the mean ε", "lowest_plasmon_eV": 15.63, "interband_onset_eV": null, "reflectance_percent": {"450 nm": 57, "550 nm": 58, "633 nm": 58, "650 nm": 58}, "permittivity_at_633_nm": {"ε1": 3.4, "ε2": 29}, "interband_ε2": {"0.5 eV": 84, "0.75 eV": 41, "1 eV": 30, "1.25 eV": 26, "1.5 eV": 26, "2 eV": 28, "3 eV": 24, "5 eV": 22}, "colour_CIELAB": {"L*": 81, "a*": -1, "b*": 1, "C*": 1}, "sunlight_absorbed_by_an_opaque_piece_percent": 36, "daylight_through_a_10_nm_film_percent": 15, "width_of_hyperbolic_range_eV": 0.0, "absorption_of_a_small_sphere_in_water_um2_per_um3": {"400 to 700 nm": 9.5, "700 to 1350 nm": 4.5}, "mean_interband_ε2_from_800_to_2500_nm": 36}, "structure": {"cell": {"a": 3.13, "c": 12.48}, "sites": [["W", "1a", 0, 0, 0], ["W", "2g", 0, 0, 0.255], ["Mo", "2h", 0.5, 0.5, 0.1272], ["Mo", "2h", 0.5, 0.5, 0.3812], ["Cr", "1b", 0, 0, 0.5]], "relaxed_in": "r²SCAN", "starting_structure": "a calculated one from the Alexandria database"}, "ground_state": {"method": "r²SCAN", "program": "dft", "energy_above_hull_meV_per_atom": 74, "magnetic_order": "ferromagnetic", "kind_of_order_is_decided_in_this_method": false}, "notes_on_the_results": {"notes": ["The free electrons' plasma energy is 6.36 eV (6.6 across c and 6.0 along c). The mean ε₁ first rises through zero at 1.54 eV, but with an ε₂ of 27 that is too damped to count as a plasmon. The lowest zero that is sharp, or has little loss, is the plasmon at 15.63 eV.", "Up to 8 eV, the mean ε₂ of the transitions between bands has a local peak of 25 at 4.7 eV. It is already over 1 at 0.3 eV, the lowest energy that is looked at, so no onset is given. A clear window, in which it stays under 1 just above the plasmon, is looked for only where the plasmon lies under 5 eV.", "The absorption of a small sphere of it in water has no strong, clear peak between 0.5 and 5 eV, but rises to 23 μm² per μm³ by 5 eV. The sphere's plasmon needs ε₁ near −3.5 and a small ε₂.", "From 2.76 eV to 3.19 eV, ε₁ is negative for one polarisation and positive for another, and that is the widest of several such stretches. But to count as hyperbolic it has to be larger in size than ε₂ in both, and no such range is 0.05 eV wide. Within that stretch it comes nearest at 3.12 eV, where ε is −0.73 + 23i across c and 0.81 + 24i along c.", "The remaining notes are on the crystal's structure and ground state.", "The magnetic order is undecided, since the lowest states are too close to rank with confidence."]}, "run_times": {"this_property": ["r²SCAN single point with independent-particle optics (8 atoms, 726 k-points, 363-point k-mesh for the optics, 137 bands, k·p interpolation between the k-points, spin-polarised): 3.4 min on 4 vCPUs (AMD EPYC)."]}}